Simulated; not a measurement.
{"material": "amorphous SiO₂/largely crystalline HfO₂ with an oxide layer of 50% Dy and 50% Nb", "family": "dipole layers between amorphous silica and largely crystalline hafnia", "design": {"dopant": "Dy", "codopant": "Nb", "share": 50}, "added_cations_1e14_per_cm2": {"Dy": 3.63, "Nb": 3.63}, "method": "Learned potentials made this structure. NEP89 quenched the two films, and PET-MAD relaxed them, and then, with every mass set to 25 u, melted the middle of the stack at 5000 K, held it at 3200 K for 4.5 ps, cooled it to 1400 K in 9 ps and then to 100 K, and relaxed it. r²SCAN in our DFT code at 500 eV (PAW, Γ point, dipole correction) then relaxed it for up to 12 steps, towards 0.12 eV/Å. Atoms tagged 0 stayed where the potentials put them, and those tagged 2 moved as one body. The undoped stacks' and crystalline oxides' values were calculated beforehand in our DFT code, with the same PAW files. A threshold shift is the vacuum step of a blank, which is the same stack with a layer of HfO₂, less this stack's. The learned potential is poor for open 4f shells, so it melted Y in place of Dy, and only the DFT relaxation tells the two apart. There Dy is trivalent, with its 4f electrons held in the core, so their levels are left out of the gap.", "check_against_measurements": "This method missed its check: for six elements, differences between mean shifts were 0.32 V off, where 0.25 was allowed and predicting no change gives 0.44. That supports a large change's direction, and not its size. The other quantities are unchecked. Measured with Dy alone, in other stacks: about −0.25 V from a 1 nm cap, of which an unknown share reached the interface (Van Elshocht et al., Journal of Vacuum Science and Technology B 27, 209, 2009). No measured shift was compared for Nb.", "limits": "There is no silicon channel, gate metal or fixed charge, and the layer was put at the interface by hand. The potentials have no explicit long-range electrostatics. PET-MAD's energies favour large dipoles more than r²SCAN's do, so it probably exaggerates differences between layers. The slab's free faces can set its gap. The melt's height is fixed by an assumed volume for each oxide, which the added thickness mostly repeats.", "note": "This is one small glass. Its step scatters from glass to glass by 0.6 to 1.2 V, depending on the layer, so only the mean of many is a prediction. A state's shares are as our DFT code divides it among the atoms, and another division would give other shares.", "caution": "Some of these results are doubtful; see the notes after them.", "zero_of_the_shifts": "The blank only adds HfO₂ to HfO₂, which should shift nothing, yet its vacuum step lies 0.26 ± 0.05 V from that of the stack with no layer, for an unknown cause. So the zero of these shifts is unsure by about that much, and those from the blank were mostly more negative than the measured ones.", "threshold_shift_of_all_cells_V": {"mean": -0.308, "standard_error": 0.074, "cells": 126, "mean_from_the_stack_with_no_layer": -0.041}, "r2SCAN": {"vacuum_step_hafnia_less_silica_eV": -2.719, "slab_gap_eV": 2.715, "highest_filled_state_shares": {"O": 0.95, "Si": 0.04, "Hf": 0.0, "Nb": 0.0, "Dy": 0.01}, "lowest_empty_state_shares": {"O": 0.31, "Si": 0.01, "Hf": 0.04, "Nb": 0.64, "Dy": 0.01}, "threshold_shift_V": 1.044, "largest_force_left_eV_per_angstrom": 0.088, "dopants": {"Dy": {"effective_coordination_number": 5.18, "oxygen_bond_angstrom": 2.273, "share_of_its_oxygens_on_Si": 0.52, "share_of_its_oxygens_on_Hf": 0.48}, "Nb": {"effective_coordination_number": 4.39, "oxygen_bond_angstrom": 1.906, "share_of_its_oxygens_on_Si": 0.47, "share_of_its_oxygens_on_Hf": 0.35}}, "Si_O_Si_bridges": 39, "oxygens_on_one_Si": 18, "O_O_bonds": 0}, "structure_from_the_learned_potentials": {"cell_angstrom": [10.5, 10.5, 30.0], "elements": "O O O Si O O O Si Si Si O O O O Si O O O O O O O O O O Si Si O O O Si Si O Si O O Si O O O Si Si Si O Si O O Si O O O O O O O O Si O Si O O Si Si O Si O Si Si O Si O O O Hf O O Hf O O Hf O O O Hf O O Hf Hf Hf O O Hf Hf O O O Hf Hf O O O O O O O Hf O Hf Hf Hf O O O O O O O Hf O O Hf O O Hf O Hf O O O Hf Hf O Hf O O O O O O O O Hf Hf O O Nb O Nb O O O O Nb O O O Dy Dy O O O Dy Dy O O Nb O O", "tags": "100111011010110110000010100110101110001000001010011100100010110000110111221221111112122221112211212222122111121212221111221121111111212112222121111111111111111111111111", "positions_angstrom": [[8.796, 0.069, 11.802], [8.244, 7.063, 5.373], [1.873, 1.411, 7.192], [1.265, 8.174, 15.55], [6.614, 3.931, 11.841], [2.424, 6.421, 10.389], [1.326, 9.439, 7.462], [7.504, 5.24, 11.416], [0.126, 3.021, 9.622], [7.905, 9.722, 8.669], [10.29, 2.148, 10.978], [9.821, 8.393, 6.651], [9.486, 5.35, 14.246], [0.903, 4.144, 12.764], [4.308, 3.884, 6.582], [3.009, 1.374, 11.755], [3.922, 3.946, 10.852], [9.495, 9.501, 8.998], [7.973, 9.884, 5.458], [5.726, 4.216, 5.858], [7.394, 2.097, 5.726], [3.8, 10.243, 7.687], [3.369, 9.534, 12.279], [7.485, 3.846, 7.775], [7.418, 5.549, 9.812], [7.238, 3.66, 6.162], [0.405, 1.994, 6.942], [1.735, 3.347, 9.554], [9.011, 4.974, 11.862], [1.698, 5.361, 7.928], [6.662, 7.732, 13.21], [2.68, 9.256, 8.309], [4.724, 6.529, 16.173], [10.318, 5.312, 12.754], [0.861, 10.389, 11.805], [7.784, 0.582, 7.788], [1.443, 4.853, 6.398], [3.001, 4.612, 5.887], [6.45, 1.214, 11.658], [8.394, 4.509, 5.383], [8.338, 4.94, 8.633], [3.43, 1.327, 7.582], [1.965, 6.646, 8.868], [0.536, 7.417, 8.924], [7.246, 10.313, 11.508], [4.382, 4.26, 8.185], [9.601, 4.263, 9.469], [0.031, 8.687, 8.054], [7.431, 8.528, 7.63], [2.448, 9.793, 9.839], [5.142, 7.397, 13.728], [6.65, 9.216, 12.553], [0.649, 3.451, 6.305], [0.347, 5.81, 5.594], [7.034, 9.751, 10.01], [4.195, 2.248, 6.494], [9.213, 5.822, 5.91], [9.158, 5.789, 7.536], [6.384, 2.538, 12.621], [9.852, 1.128, 6.062], [10.125, 7.858, 15.516], [2.397, 10.452, 11.295], [8.248, 0.815, 6.234], [3.086, 7.684, 8.249], [8.273, 8.459, 6.215], [10.147, 2.132, 8.337], [4.76, 6.008, 14.542], [3.457, 3.469, 9.42], [3.798, 1.894, 9.054], [10.144, 0.925, 12.031], [3.455, 5.5, 13.744], [6.983, 6.605, 12.114], [9.155, 1.09, 22.351], [5.232, 9.927, 23.052], [9.934, 3.51, 18.893], [3.958, 2.784, 24.249], [5.431, 6.247, 22.739], [5.9, 4.881, 14.751], [9.477, 7.906, 21.86], [2.386, 4.534, 20.507], [7.508, 2.361, 13.775], [7.07, 4.195, 18.397], [3.847, 0.694, 17.321], [2.851, 7.81, 23.996], [8.964, 5.891, 19.817], [1.063, 4.46, 22.556], [5.325, 2.714, 22.709], [7.785, 1.047, 23.887], [0.394, 6.456, 22.539], [3.818, 6.207, 20.009], [3.276, 2.752, 19.623], [6.789, 0.578, 20.127], [2.611, 4.463, 23.858], [3.412, 9.765, 24.444], [6.31, 7.656, 19.139], [8.905, 3.824, 21.987], [10.493, 2.658, 22.816], [6.009, 4.648, 16.811], [6.03, 8.196, 23.541], [6.88, 6.035, 24.236], [3.817, 4.367, 22.213], [6.345, 4.433, 22.332], [6.28, 2.542, 20.532], [8.745, 9.568, 23.849], [1.157, 8.405, 23.086], [0.152, 6.482, 18.806], [1.778, 5.042, 18.608], [2.568, 9.688, 17.997], [8.038, 3.57, 19.955], [8.006, 7.669, 23.41], [5.308, 2.691, 16.598], [9.154, 2.717, 24.369], [7.602, 7.646, 14.538], [1.48, 2.793, 24.421], [1.581, 6.219, 24.3], [1.135, 0.801, 22.881], [5.651, 9.506, 21.04], [8.098, 7.697, 20.074], [8.388, 1.616, 19.393], [0.522, 10.314, 20.517], [10.242, 9.897, 22.288], [3.885, 7.837, 22.338], [8.32, 9.753, 20.401], [2.179, 1.053, 20.506], [6.169, 0.104, 24.627], [3.119, 6.39, 17.736], [7.061, 6.976, 21.702], [6.36, 10.373, 18.179], [7.65, 0.498, 15.741], [4.454, 8.156, 20.098], [3.286, 2.667, 17.624], [8.746, 3.496, 15.879], [7.917, 4.361, 23.734], [1.199, 2.712, 21.016], [6.448, 0.986, 22.322], [1.045, 6.126, 20.706], [0.44, 6.756, 12.582], [6.679, 2.8, 24.217], [9.31, 6.093, 23.746], [3.835, 0.988, 22.373], [4.036, 6.075, 24.258], [5.767, 0.813, 16.508], [2.71, 1.184, 24.02], [1.784, 7.788, 18.687], [4.135, 4.568, 17.614], [3.934, 0.523, 13.552], [4.912, 2.302, 13.333], [10.307, 3.472, 17.138], [4.156, 8.293, 17.971], [1.615, 3.188, 16.681], [10.05, 1.375, 13.627], [2.019, 8.49, 14.216], [8.819, 1.766, 15.041], [3.231, 9.806, 19.993], [10.02, 5.527, 17.016], [1.593, 0.93, 18.575], [9.811, 0.046, 18.657], [6.172, 8.107, 17.014], [9.93, 1.54, 16.744], [9.501, 8.202, 18.599], [1.245, 9.463, 16.572], [2.917, 3.507, 12.637], [2.484, 7.239, 12.443], [5.031, 10.272, 14.963], [1.927, 6.84, 16.245], [8.925, 6.471, 15.543], [7.392, 6.32, 16.759], [2.673, 1.315, 14.418]]}, "structure_after_r2SCAN": {"cell_angstrom": [10.5, 10.5, 30.0], "elements": "O O O Si O O O Si Si Si O O O O Si O O O O O O O O O O Si Si O O O Si Si O Si O O Si O O O Si Si Si O Si O O Si O O O O O O O O Si O Si O O Si Si O Si O Si Si O Si O O O Hf O O Hf O O Hf O O O Hf O O Hf Hf Hf O O Hf Hf O O O Hf Hf O O O O O O O Hf O Hf Hf Hf O O O O O O O Hf O O Hf O O Hf O Hf O O O Hf Hf O Hf O O O O O O O O Hf Hf O O Nb O Nb O O O O Nb O O O Dy Dy O O O Dy Dy O O Nb O O", "tags": "100111011010110110000010100110101110001000001010011100100010110000110111221221111112122221112211212222122111121212221111221121111111212112222121111111111111111111111111", "positions_angstrom": [[8.718, 0.166, 11.72], [8.244, 7.063, 5.373], [1.873, 1.411, 7.192], [1.102, 8.48, 15.508], [6.551, 4.098, 11.897], [2.418, 6.383, 10.381], [1.326, 9.439, 7.462], [7.481, 5.352, 11.393], [0.134, 3.044, 9.598], [7.905, 9.722, 8.669], [10.327, 2.196, 10.973], [9.821, 8.393, 6.651], [9.243, 5.761, 14.073], [0.791, 4.312, 12.906], [4.308, 3.884, 6.582], [2.922, 1.422, 11.748], [3.94, 3.948, 10.84], [9.495, 9.501, 8.998], [7.973, 9.884, 5.458], [5.726, 4.216, 5.858], [7.394, 2.097, 5.726], [3.8, 10.243, 7.687], [3.326, 9.588, 12.252], [7.485, 3.846, 7.775], [7.4, 5.583, 9.782], [7.238, 3.66, 6.162], [0.405, 1.994, 6.942], [1.747, 3.371, 9.579], [8.984, 4.994, 11.788], [1.698, 5.361, 7.928], [6.545, 7.926, 13.046], [2.68, 9.256, 8.309], [4.527, 6.851, 15.883], [10.222, 5.478, 12.704], [0.801, 10.368, 11.734], [7.784, 0.582, 7.788], [1.443, 4.853, 6.398], [3.001, 4.612, 5.887], [6.41, 1.408, 11.53], [8.394, 4.509, 5.383], [8.338, 4.94, 8.633], [3.43, 1.327, 7.582], [1.965, 6.646, 8.868], [0.536, 7.417, 8.924], [7.161, 10.481, 11.41], [4.382, 4.26, 8.185], [9.607, 4.274, 9.455], [0.031, 8.687, 8.054], [7.431, 8.528, 7.63], [2.437, 9.794, 9.835], [4.998, 7.501, 13.401], [6.472, 9.426, 12.437], [0.649, 3.451, 6.305], [0.347, 5.81, 5.594], [6.976, 9.821, 9.959], [4.195, 2.248, 6.494], [9.213, 5.822, 5.91], [9.158, 5.789, 7.536], [6.309, 2.659, 12.586], [9.852, 1.128, 6.062], [9.967, 8.271, 15.278], [2.349, 10.493, 11.267], [8.248, 0.815, 6.234], [3.086, 7.684, 8.249], [8.273, 8.459, 6.215], [10.147, 2.132, 8.337], [4.632, 6.188, 14.327], [3.473, 3.472, 9.407], [3.798, 1.894, 9.054], [10.112, 0.936, 11.956], [3.328, 5.593, 13.608], [7.079, 6.789, 12.05], [9.058, 1.554, 22.042], [5.134, 10.391, 22.743], [10.047, 3.895, 18.575], [3.86, 3.248, 23.941], [5.333, 6.712, 22.431], [5.83, 5.142, 14.584], [9.388, 8.34, 21.57], [2.236, 4.853, 20.279], [7.393, 2.368, 13.764], [7.267, 4.324, 17.882], [3.824, 1.082, 17.032], [2.754, 8.274, 23.687], [8.934, 6.281, 19.461], [0.966, 4.924, 22.248], [5.227, 3.178, 22.4], [7.688, 1.512, 23.579], [0.296, 6.92, 22.23], [3.896, 6.743, 19.662], [3.267, 3.144, 19.448], [6.869, 1.064, 19.909], [2.514, 4.927, 23.55], [3.314, 10.229, 24.136], [6.336, 8.22, 18.71], [8.852, 4.3, 21.692], [10.395, 3.122, 22.508], [5.949, 4.977, 16.621], [5.933, 8.66, 23.232], [6.782, 6.499, 23.928], [3.72, 4.831, 21.905], [6.248, 4.897, 22.024], [6.394, 3.043, 20.216], [8.648, 10.032, 23.541], [1.059, 8.869, 22.778], [0.222, 6.951, 18.467], [1.785, 5.419, 18.389], [2.548, 10.117, 17.75], [8.143, 3.999, 19.585], [7.909, 8.133, 23.102], [5.195, 3.069, 16.348], [9.056, 3.181, 24.06], [7.336, 8.002, 14.463], [1.383, 3.257, 24.113], [1.484, 6.683, 23.992], [1.038, 1.265, 22.572], [5.689, 9.95, 20.794], [8.064, 8.101, 19.725], [8.516, 2.022, 19.181], [0.534, 10.715, 20.237], [10.145, 10.362, 21.979], [3.787, 8.301, 22.029], [8.371, 10.15, 20.118], [2.172, 1.457, 20.26], [6.071, 0.568, 24.318], [3.162, 6.776, 17.627], [6.956, 7.444, 21.361], [6.218, 10.989, 18.092], [7.737, 0.709, 15.857], [4.539, 8.67, 19.728], [3.282, 3.024, 17.428], [8.945, 3.713, 15.459], [7.82, 4.825, 23.426], [1.12, 3.136, 20.734], [6.351, 1.45, 22.014], [0.976, 6.548, 20.412], [0.364, 6.897, 12.42], [6.581, 3.264, 23.909], [9.212, 6.557, 23.438], [3.737, 1.452, 22.065], [3.939, 6.54, 23.95], [5.772, 1.214, 16.331], [2.613, 1.648, 23.711], [1.856, 8.278, 18.618], [4.17, 4.948, 17.544], [3.946, 0.546, 13.503], [4.835, 2.379, 13.294], [10.383, 3.82, 16.814], [4.121, 8.741, 17.614], [1.702, 3.611, 16.364], [10.054, 1.39, 13.538], [2.034, 8.543, 14.248], [8.873, 1.9, 14.93], [3.308, 10.335, 19.693], [9.891, 5.851, 16.752], [1.629, 1.405, 18.31], [9.838, 0.412, 18.362], [6.022, 8.507, 16.451], [10.039, 1.864, 16.562], [9.506, 8.595, 18.283], [1.088, 9.834, 16.445], [2.784, 3.582, 12.543], [2.412, 7.347, 12.36], [5.126, 10.348, 14.953], [1.547, 7.187, 16.437], [8.813, 6.836, 15.434], [7.238, 6.683, 16.59], [2.663, 1.21, 14.414]]}, "notes_on_the_results": {"known_limit": "Where our DFT code holds a lanthanide's 4f shell in the core, it uses pslibrary's PAW files with an added f projector. That projector was set by agreement with VASP, so a repeat in VASP isn't wholly independent. "}, "run_times": ["melt and quench of 2 cells with the learned potential PET-MAD, 64 runs (168 atoms): 1,987 to 5,715 s each on 4 vCPUs (AMD EPYC, Intel Xeon).", "r²SCAN relaxation in our DFT code, 127 runs (168 atoms): 121 to 622 s each on 16 vCPUs (AMD EPYC, Intel Xeon).", "HSE06 single point in our DFT code, 4 runs (168 atoms): 424 to 1,151 s each on 16 vCPUs (AMD EPYC, Intel Xeon)."]}